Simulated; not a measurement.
{"material": "amorphous SiZnO₃ on 4H-SiC", "family": "amorphous insulators on GaN and silicon carbide", "design": {"channel": "4H-SiC", "host": "Si", "guest": "Zn", "share": 0.5, "nitrogen": 0}, "what": "one periodic stack of amorphous SiZnO₃ and 4H-SiC(0001), with two interfaces", "formula": "Zn23C120H24O81Si143", "method": "Quenched from the melt with the learned potential PET-MAD, and partly relaxed in r²SCAN with the channel's inner planes held. The barriers use this stack's line-up, HSE06 edges for the channel, and dielectric-dependent PBE0 edges for the vibrating glass. The channel is two mirrored halves, whose backs are capped with hydrogen and face each other across a gap.", "check_against_measurements": {"summary": "Barriers for holes were compared with 18 photoemission values from three groups, mostly of simple oxides on GaN. A change of insulator within one group's values was 0.63 eV off, against 1.03 eV for predicting no change, but among the metal oxides alone it was hardly better than predicting no change. Barriers for electrons failed the same check (1.6 eV off, no better than no change), and oxynitrides, the interface's own dipole and the other properties are unchecked.", "properties": {"barrier for holes": {"bar": "missed, with an error in a change of 0.63 eV, where 0.5 was allowed and predicting no change gives 1.03", "least_change_taken_as_resolved": "0.65 eV"}}, "failed": {"barrier for electrons": "an error in a change of 1.63 eV, against a bar of 0.50 and 1.60 for predicting no change"}}, "known_limit": "Against 12 measured cases on GaN and SiC, ten of this method's conduction edges were within about 0.8 eV, as often high as low. MgO's was about 3 eV too low, and that of an oxide of Al and Ti 1.5 eV too high. So a change in the barrier for electrons between insulators was no better than predicting none.", "caveats": ["By our own rule, a cell is partly crystallised if its cations' strongest Bragg peak is over half a perfect crystal's. Glassy ones have 0.15 to 0.4 of it, and some lie between.", "The hybrid's gaps of these glasses can miss those of real films by about 2 eV either way. Silica's is 9.9 eV against a measured 8.9 (Afanas'ev and Stesmans, 2000), and MgO's barriers on GaN are 2.3 eV for holes and 0.1 for electrons, against a measured 1.2 and 2.8 (Supardan and colleagues, 2019)."], "against_photoemission": "This very pair wasn't compared. In the check's SiO₂ on 4H-SiC, the insulator's conduction edge over the channel's valence edge is 0.13 eV above one group's measured value, and the barrier for holes is 0.88 eV above one group's measured value. This design may miss by another amount.", "quench_ps": 13.8, "partly_crystallised": false, "strongest_bragg_peak_of_the_cations": 0.19, "barriers_ev": {"electrons": 0.948, "holes": 2.319}, "r2scan_gap_at_one_k_point_ev": 2.774, "largest_force_left_ev_angstrom": 0.113, "structure_from_learned_potential": {"lattice_angstrom": [[9.228, 5.328, 0.0], [-9.228, 5.328, 0.0], [0.0, 0.0, 46.211]], "sites_fractional": [["Si", 0.9984, 0.4994, 0.5924], ["Si", 0.169, 0.8418, 0.5918], ["Si", 0.9976, 0.0011, 0.5928], ["Si", 0.1676, 0.3368, 0.5915], ["Si", 0.3325, 0.6693, 0.5907], ["Si", 0.3331, 0.1705, 0.5943], ["Si", 0.4976, 0.5024, 0.5929], ["Si", 0.6672, 0.8358, 0.5923], ["Si", 0.5012, 0.0063, 0.5945], ["Si", 0.6667, 0.3381, 0.5944], ["Si", 0.8338, 0.6718, 0.5931], ["Si", 0.8324, 0.1685, 0.5934], ["C", 0.165, 0.6691, 0.5793], ["C", 0.3364, 0.0057, 0.5791], ["C", 0.1646, 0.1684, 0.5801], ["C", 0.3329, 0.5023, 0.578], ["C", 0.5005, 0.8375, 0.5803], ["C", 0.4997, 0.3373, 0.5801], ["C", 0.6654, 0.6676, 0.5795], ["C", 0.8324, 0.0028, 0.579], ["C", 0.6674, 0.1706, 0.5801], ["C", 0.8342, 0.5046, 0.5802], ["C", 0.9993, 0.8364, 0.5789], ["C", 0.9995, 0.334, 0.5793], ["Si", 0.1661, 0.667, 0.5383], ["Si", 0.3345, 0.0015, 0.5387], ["Si", 0.1662, 0.1666, 0.5388], ["Si", 0.3334, 0.5, 0.5377], ["Si", 0.5004, 0.8346, 0.5387], ["Si", 0.5, 0.3338, 0.5391], ["Si", 0.6664, 0.6663, 0.5385], ["Si", 0.8332, 0.0006, 0.5384], ["Si", 0.6664, 0.1672, 0.5391], ["Si", 0.8333, 0.501, 0.5388], ["Si", 0.9997, 0.8338, 0.5383], ["Si", 0.9996, 0.333, 0.5383], ["C", 0.1667, 0.5, 0.525], ["C", 0.3333, 0.8333, 0.525], ["C", 0.1667, 1.0, 0.525], ["C", 0.3333, 0.3333, 0.525], ["C", 0.5, 0.6667, 0.525], ["C", 0.5, 0.1667, 0.525], ["C", 0.6667, 0.5, 0.525], ["C", 0.8333, 0.8333, 0.525], ["C", 0.6667, 1.0, 0.525], ["C", 0.8333, 0.3333, 0.525], ["C", 0.0, 0.6667, 0.525], ["C", 0.0, 0.1667, 0.525], ["Si", 0.1667, 0.5, 0.4841], ["Si", 0.3333, 0.8333, 0.4841], ["Si", 0.1667, 1.0, 0.4841], ["Si", 0.3333, 0.3333, 0.4841], ["Si", 0.5, 0.6667, 0.4841], ["Si", 0.5, 0.1667, 0.4841], ["Si", 0.6667, 0.5, 0.4841], ["Si", 0.8333, 0.8333, 0.4841], ["Si", 0.6667, 1.0, 0.4841], ["Si", 0.8333, 0.3333, 0.4841], ["Si", 0.0, 0.6667, 0.4841], ["Si", 0.0, 0.1667, 0.4841], ["C", 0.1667, 0.6667, 0.4704], ["C", 0.3333, 0.0, 0.4704], ["C", 0.1667, 0.1667, 0.4704], ["C", 0.3333, 0.5, 0.4704], ["C", 0.5, 0.8333, 0.4704], ["C", 0.5, 0.3333, 0.4704], ["C", 0.6667, 0.6667, 0.4704], ["C", 0.8333, 0.0, 0.4704], ["C", 0.6667, 0.1667, 0.4704], ["C", 0.8333, 0.5, 0.4704], ["C", 0.0, 0.8333, 0.4704], ["C", 0.0, 0.3333, 0.4704], ["Si", 0.1667, 0.6667, 0.4296], ["Si", 0.3333, 0.0, 0.4296], ["Si", 0.1667, 0.1667, 0.4296], ["Si", 0.3333, 0.5, 0.4296], ["Si", 0.5, 0.8333, 0.4296], ["Si", 0.5, 0.3333, 0.4296], ["Si", 0.6667, 0.6667, 0.4296], ["Si", 0.8333, 0.0, 0.4296], ["Si", 0.6667, 0.1667, 0.4296], ["Si", 0.8333, 0.5, 0.4296], ["Si", 0.0, 0.8333, 0.4296], ["Si", 0.0, 0.3333, 0.4296], ["C", 1.0, 0.5, 0.4161], ["C", 0.1667, 0.8333, 0.4161], ["C", 0.0, 0.0, 0.4161], ["C", 0.1667, 0.3333, 0.4161], ["C", 0.3333, 0.6667, 0.4161], ["C", 0.3333, 0.1667, 0.4161], ["C", 0.5, 0.5, 0.4161], ["C", 0.6667, 0.8333, 0.4161], ["C", 0.5, 1.0, 0.4161], ["C", 0.6667, 0.3333, 0.4161], ["C", 0.8333, 0.6667, 0.4161], ["C", 0.8333, 0.1667, 0.4161], ["Si", 1.0, 0.5, 0.3751], ["Si", 0.1667, 0.8333, 0.3751], ["Si", 0.0, 0.0, 0.3751], ["Si", 0.1667, 0.3333, 0.3751], ["Si", 0.3333, 0.6667, 0.3751], ["Si", 0.3333, 0.1667, 0.3751], ["Si", 0.5, 0.5, 0.3751], ["Si", 0.6667, 0.8333, 0.3751], ["Si", 0.5, 1.0, 0.3751], ["Si", 0.6667, 0.3333, 0.3751], ["Si", 0.8333, 0.6667, 0.3751], ["Si", 0.8333, 0.1667, 0.3751], ["C", 0.1667, 0.6667, 0.3614], ["C", 0.3333, 0.0, 0.3614], ["C", 0.1667, 0.1667, 0.3614], ["C", 0.3333, 0.5, 0.3614], ["C", 0.5, 0.8333, 0.3614], ["C", 0.5, 0.3333, 0.3614], ["C", 0.6667, 0.6667, 0.3614], ["C", 0.8333, 0.0, 0.3614], ["C", 0.6667, 0.1667, 0.3614], ["C", 0.8333, 0.5, 0.3614], ["C", 0.0, 0.8333, 0.3614], ["C", 0.0, 0.3333, 0.3614], ["H", 0.1667, 0.6667, 0.3383], ["H", 0.3333, 0.0, 0.3383], ["H", 0.1667, 0.1667, 0.3383], ["H", 0.3333, 0.5, 0.3383], ["H", 0.5, 0.8333, 0.3383], ["H", 0.5, 0.3333, 0.3383], ["H", 0.6667, 0.6667, 0.3383], ["H", 0.8333, 0.0, 0.3383], ["H", 0.6667, 0.1667, 0.3383], ["H", 0.8333, 0.5, 0.3383], ["H", 0.0, 0.8333, 0.3383], ["H", 0.0, 0.3333, 0.3383], ["Si", 0.0009, 0.5045, 0.0012], ["Si", 0.166, 0.8364, 0.0033], ["Si", 0.9979, 0.9993, 0.9997], ["Si", 0.17, 0.3391, 0.0003], ["Si", 0.3296, 0.6711, 0.0014], ["Si", 0.3363, 0.1681, 0.9994], ["Si", 0.5027, 0.5047, 0.9985], ["Si", 0.667, 0.8364, 0.9985], ["Si", 0.5048, 0.0098, 0.0013], ["Si", 0.6747, 0.342, 0.9989], ["Si", 0.8345, 0.6686, 0.0006], ["Si", 0.8336, 0.1713, 0.0003], ["C", 0.1659, 0.669, 0.0156], ["C", 0.3352, 0.0034, 0.0144], ["C", 0.168, 0.1686, 0.0123], ["C", 0.3354, 0.5058, 0.0133], ["C", 0.5004, 0.8377, 0.0123], ["C", 0.5028, 0.3366, 0.0122], ["C", 0.6679, 0.6708, 0.0131], ["C", 0.8329, 0.0027, 0.0132], ["C", 0.6701, 0.1737, 0.0141], ["C", 0.8363, 0.5044, 0.0143], ["C", 0.9995, 0.8366, 0.0144], ["C", 0.0019, 0.3374, 0.0135], ["Si", 0.1663, 0.6664, 0.0556], ["Si", 0.334, 0.0011, 0.055], ["Si", 0.1669, 0.1669, 0.054], ["Si", 0.3338, 0.501, 0.0544], ["Si", 0.5005, 0.834, 0.0543], ["Si", 0.5007, 0.334, 0.0537], ["Si", 0.6668, 0.6675, 0.054], ["Si", 0.8331, 0.0001, 0.0542], ["Si", 0.6674, 0.1683, 0.0547], ["Si", 0.8335, 0.5004, 0.0548], ["Si", 0.9993, 0.8339, 0.0549], ["Si", 0.0002, 0.334, 0.0545], ["C", 0.1667, 0.5, 0.068], ["C", 0.3333, 0.8333, 0.068], ["C", 0.1667, 1.0, 0.068], ["C", 0.3333, 0.3333, 0.068], ["C", 0.5, 0.6667, 0.068], ["C", 0.5, 0.1667, 0.068], ["C", 0.6667, 0.5, 0.068], ["C", 0.8333, 0.8333, 0.068], ["C", 0.6667, 1.0, 0.068], ["C", 0.8333, 0.3333, 0.068], ["C", 0.0, 0.6667, 0.068], ["C", 0.0, 0.1667, 0.068], ["Si", 0.1667, 0.5, 0.109], ["Si", 0.3333, 0.8333, 0.109], ["Si", 0.1667, 1.0, 0.109], ["Si", 0.3333, 0.3333, 0.109], ["Si", 0.5, 0.6667, 0.109], ["Si", 0.5, 0.1667, 0.109], ["Si", 0.6667, 0.5, 0.109], ["Si", 0.8333, 0.8333, 0.109], ["Si", 0.6667, 1.0, 0.109], ["Si", 0.8333, 0.3333, 0.109], ["Si", 0.0, 0.6667, 0.109], ["Si", 0.0, 0.1667, 0.109], ["C", 0.1667, 0.6667, 0.1226], ["C", 0.3333, 0.0, 0.1226], ["C", 0.1667, 0.1667, 0.1226], ["C", 0.3333, 0.5, 0.1226], ["C", 0.5, 0.8333, 0.1226], ["C", 0.5, 0.3333, 0.1226], ["C", 0.6667, 0.6667, 0.1226], ["C", 0.8333, 0.0, 0.1226], ["C", 0.6667, 0.1667, 0.1226], ["C", 0.8333, 0.5, 0.1226], ["C", 0.0, 0.8333, 0.1226], ["C", 0.0, 0.3333, 0.1226], ["Si", 0.1667, 0.6667, 0.1635], ["Si", 0.3333, 0.0, 0.1635], ["Si", 0.1667, 0.1667, 0.1635], ["Si", 0.3333, 0.5, 0.1635], ["Si", 0.5, 0.8333, 0.1635], ["Si", 0.5, 0.3333, 0.1635], ["Si", 0.6667, 0.6667, 0.1635], ["Si", 0.8333, 0.0, 0.1635], ["Si", 0.6667, 0.1667, 0.1635], ["Si", 0.8333, 0.5, 0.1635], ["Si", 0.0, 0.8333, 0.1635], ["Si", 0.0, 0.3333, 0.1635], ["C", 1.0, 0.5, 0.177], ["C", 0.1667, 0.8333, 0.177], ["C", 0.0, 0.0, 0.177], ["C", 0.1667, 0.3333, 0.177], ["C", 0.3333, 0.6667, 0.177], ["C", 0.3333, 0.1667, 0.177], ["C", 0.5, 0.5, 0.177], ["C", 0.6667, 0.8333, 0.177], ["C", 0.5, 1.0, 0.177], ["C", 0.6667, 0.3333, 0.177], ["C", 0.8333, 0.6667, 0.177], ["C", 0.8333, 0.1667, 0.177], ["Si", 1.0, 0.5, 0.2179], ["Si", 0.1667, 0.8333, 0.2179], ["Si", 0.0, 0.0, 0.2179], ["Si", 0.1667, 0.3333, 0.2179], ["Si", 0.3333, 0.6667, 0.2179], ["Si", 0.3333, 0.1667, 0.2179], ["Si", 0.5, 0.5, 0.2179], ["Si", 0.6667, 0.8333, 0.2179], ["Si", 0.5, 1.0, 0.2179], ["Si", 0.6667, 0.3333, 0.2179], ["Si", 0.8333, 0.6667, 0.2179], ["Si", 0.8333, 0.1667, 0.2179], ["C", 0.1667, 0.6667, 0.2316], ["C", 0.3333, 0.0, 0.2316], ["C", 0.1667, 0.1667, 0.2316], ["C", 0.3333, 0.5, 0.2316], ["C", 0.5, 0.8333, 0.2316], ["C", 0.5, 0.3333, 0.2316], ["C", 0.6667, 0.6667, 0.2316], ["C", 0.8333, 0.0, 0.2316], ["C", 0.6667, 0.1667, 0.2316], ["C", 0.8333, 0.5, 0.2316], ["C", 0.0, 0.8333, 0.2316], ["C", 0.0, 0.3333, 0.2316], ["H", 0.1667, 0.6667, 0.2547], ["H", 0.3333, 0.0, 0.2547], ["H", 0.1667, 0.1667, 0.2547], ["H", 0.3333, 0.5, 0.2547], ["H", 0.5, 0.8333, 0.2547], ["H", 0.5, 0.3333, 0.2547], ["H", 0.6667, 0.6667, 0.2547], ["H", 0.8333, 0.0, 0.2547], ["H", 0.6667, 0.1667, 0.2547], ["H", 0.8333, 0.5, 0.2547], ["H", 0.0, 0.8333, 0.2547], ["H", 0.0, 0.3333, 0.2547], ["O", 0.3528, 0.9399, 0.9269], ["Zn", 0.0168, 0.6542, 0.8232], ["Zn", 0.6732, 0.125, 0.6559], ["Zn", 0.2309, 0.0196, 0.7103], ["Si", 0.8027, 0.0501, 0.8942], ["O", 0.5197, 0.1266, 0.7468], ["O", 0.2469, 0.4356, 0.7926], ["O", 0.0329, 0.3872, 0.874], ["O", 0.6386, 0.7614, 0.7202], ["O", 0.9998, 0.49, 0.6283], ["O", 0.5004, 0.8778, 0.8373], ["O", 0.7284, 0.0867, 0.8106], ["O", 0.9769, 0.946, 0.7638], ["Si", 0.4125, 0.4648, 0.7903], ["Si", 0.5549, 0.9945, 0.8108], ["O", 0.7471, 0.3843, 0.79], ["Si", 0.0079, 0.0776, 0.7435], ["O", 0.1329, 0.6999, 0.9184], ["Zn", 0.2728, 0.9776, 0.8096], ["Zn", 0.5517, 0.2598, 0.783], ["O", 0.315, 0.6255, 0.8608], ["Zn", 0.0071, 0.1711, 0.951], ["O", 0.3086, 0.5256, 0.6747], ["O", 0.3002, 0.6718, 0.9647], ["O", 0.1638, 0.1389, 0.7253], ["O", 0.5288, 0.3916, 0.7183], ["O", 0.8333, 0.6984, 0.9092], ["Si", 0.4313, 0.0929, 0.9439], ["O", 0.0166, 0.4489, 0.7768], ["O", 0.2503, 0.7853, 0.6773], ["Si", 0.0738, 0.3414, 0.7866], ["Si", 0.0948, 0.2947, 0.889], ["Si", 0.4215, 0.9584, 0.7565], ["O", 0.839, 0.6685, 0.9656], ["O", 0.6856, 0.8351, 0.6277], ["Zn", 0.4478, 0.9075, 0.692], ["O", 0.5042, 0.0121, 0.63], ["O", 0.4862, 0.0987, 0.8123], ["O", 0.4036, 0.3171, 0.7783], ["Si", 0.3332, 0.7756, 0.8474], ["Zn", 0.5689, 0.2418, 0.7093], ["O", 0.9868, 0.9911, 0.964], ["Si", 0.8288, 0.8396, 0.642], ["O", 0.1631, 0.8214, 0.968], ["O", 0.7018, 0.3574, 0.9641], ["O", 0.4663, 0.507, 0.8788], ["Si", 0.1248, 0.0289, 0.8671], ["Zn", 0.144, 0.6745, 0.6442], ["Si", 0.7441, 0.9041, 0.7011], ["O", 0.8167, 0.3986, 0.9037], ["O", 0.8398, 0.1731, 0.6291], ["O", 0.2936, 0.4679, 0.729], ["O", 0.5187, 0.0361, 0.9657], ["Zn", 0.7392, 0.2368, 0.936], ["O", 0.5324, 0.2119, 0.9209], ["O", 0.1503, 0.5896, 0.716], ["O", 0.1752, 0.8496, 0.6267], ["Zn", 0.3421, 0.3156, 0.7366], ["Zn", 0.3441, 0.5104, 0.9453], ["O", 0.2266, 0.7655, 0.822], ["O", 0.5025, 0.907, 0.7803], ["Si", 0.8209, 0.7804, 0.8809], ["O", 0.173, 0.3445, 0.9648], ["O", 0.22, 0.0494, 0.8402], ["O", 0.2346, 0.4269, 0.9059], ["O", 0.9619, 0.5896, 0.8607], ["Zn", 0.8095, 0.5324, 0.9344], ["O", 0.096, 0.8176, 0.7187], ["Si", 0.569, 0.5224, 0.8512], ["Zn", 0.4491, 0.7008, 0.7448], ["Zn", 0.8082, 0.4668, 0.6563], ["Si", 0.3682, 0.574, 0.8885], ["O", 0.831, 0.6931, 0.6294], ["O", 0.7972, 0.3026, 0.8492], ["O", 0.672, 0.3465, 0.629], ["O", 0.9597, 0.1771, 0.9104], ["O", 0.1839, 0.3629, 0.6282], ["O", 0.3999, 0.8404, 0.7315], ["Zn", 0.8962, 0.3905, 0.7093], ["Zn", 0.8229, 0.8161, 0.9433], ["O", 0.9983, 0.2696, 0.8178], ["Zn", 0.3348, 0.0223, 0.6488], ["O", 0.0434, 0.3469, 0.6911], ["O", 0.6483, 0.966, 0.685], ["O", 0.5115, 0.5958, 0.7678], ["O", 0.8389, 0.1797, 0.965], ["Si", 0.3304, 0.5112, 0.641], ["O", 0.9735, 0.9791, 0.6283], ["O", 0.3066, 0.8545, 0.8746], ["O", 0.8757, 0.0318, 0.7197], ["O", 0.1634, 0.9694, 0.8975], ["O", 0.6646, 0.8395, 0.9628], ["O", 0.3232, 0.6501, 0.6267], ["O", 0.4018, 0.0708, 0.6889], ["O", 0.8586, 0.4924, 0.7373], ["Si", 0.1112, 0.7011, 0.6993], ["O", 0.676, 0.0554, 0.9118], ["O", 0.0178, 0.5305, 0.9648], ["O", 0.3251, 0.1702, 0.6286], ["O", 0.4332, 0.6841, 0.9152], ["O", 0.7095, 0.6834, 0.8561], ["O", 0.9585, 0.8995, 0.8628], ["O", 0.7735, 0.8874, 0.8998], ["Si", 0.9037, 0.4298, 0.8721], ["O", 0.973, 0.6016, 0.6785], ["Zn", 0.9984, 0.3172, 0.6508], ["Si", 0.2277, 0.8624, 0.9028], ["Si", 0.8433, 0.1941, 0.8337], ["Zn", 0.5496, 0.8726, 0.9331], ["O", 0.958, 0.6542, 0.7849], ["Si", 0.2, 0.477, 0.7034], ["Zn", 0.0523, 0.8221, 0.7604], ["O", 0.8366, 0.0908, 0.8609], ["O", 0.6043, 0.3948, 0.8536], ["O", 0.3413, 0.146, 0.9638], ["O", 0.2672, 0.9346, 0.7688], ["O", 0.4724, 0.5111, 0.6286], ["O", 0.4985, 0.5087, 0.9639], ["Si", 0.8855, 0.487, 0.7715], ["Si", 0.1551, 0.6812, 0.9526], ["O", 0.4879, 0.5163, 0.8217], ["Zn", 0.5832, 0.2956, 0.8856], ["Zn", 0.6173, 0.5792, 0.7312], ["O", 0.8209, 0.8503, 0.6763], ["O", 0.1415, 0.1894, 0.8739], ["O", 0.03, 0.2195, 0.7617], ["O", 0.7342, 0.2877, 0.683]]}, "structure_after_r2scan": {"lattice_angstrom": [[9.228, 5.328, 0.0], [-9.228, 5.328, 0.0], [0.0, 0.0, 46.211]], "sites_fractional": [["Si", 0.9975, 0.4951, 0.5921], ["Si", 0.1688, 0.8383, 0.5925], ["Si", 0.9973, 0.9978, 0.5929], ["Si", 0.168, 0.3338, 0.5909], ["Si", 0.3324, 0.6654, 0.5913], ["Si", 0.3327, 0.1676, 0.5942], ["Si", 0.4981, 0.4994, 0.5926], ["Si", 0.6673, 0.8325, 0.5922], ["Si", 0.5007, 0.0018, 0.5941], ["Si", 0.6655, 0.3353, 0.5944], ["Si", 0.8337, 0.6681, 0.5928], ["Si", 0.8315, 0.1643, 0.5928], ["C", 0.1653, 0.6664, 0.5797], ["C", 0.3355, 0.0023, 0.5793], ["C", 0.1643, 0.1653, 0.58], ["C", 0.3332, 0.5, 0.5779], ["C", 0.5002, 0.8335, 0.5802], ["C", 0.4992, 0.3342, 0.5799], ["C", 0.6655, 0.6649, 0.5793], ["C", 0.8322, 0.9995, 0.5788], ["C", 0.6667, 0.1679, 0.5801], ["C", 0.8336, 0.5012, 0.58], ["C", 0.0002, 0.8338, 0.579], ["C", 0.9992, 0.3305, 0.579], ["Si", 0.1662, 0.6667, 0.5385], ["Si", 0.3342, 0.0009, 0.5388], ["Si", 0.1659, 0.1659, 0.5387], ["Si", 0.3335, 0.4998, 0.5378], ["Si", 0.5002, 0.8337, 0.5388], ["Si", 0.4999, 0.3333, 0.539], ["Si", 0.6663, 0.6658, 0.5385], ["Si", 0.8332, 0.0, 0.5384], ["Si", 0.6662, 0.1668, 0.5391], ["Si", 0.8331, 0.5004, 0.5389], ["Si", 0.0, 0.8334, 0.5385], ["Si", 0.9995, 0.3323, 0.5383], ["C", 0.1667, 0.5, 0.525], ["C", 0.3333, 0.8333, 0.525], ["C", 0.1667, 1.0, 0.525], ["C", 0.3333, 0.3333, 0.525], ["C", 0.5, 0.6667, 0.525], ["C", 0.5, 0.1667, 0.525], ["C", 0.6667, 0.5, 0.525], ["C", 0.8333, 0.8333, 0.525], ["C", 0.6667, 1.0, 0.525], ["C", 0.8333, 0.3333, 0.525], ["C", 0.0, 0.6667, 0.525], ["C", 0.0, 0.1667, 0.525], ["Si", 0.1667, 0.5, 0.4841], ["Si", 0.3333, 0.8333, 0.4841], ["Si", 0.1667, 1.0, 0.4841], ["Si", 0.3333, 0.3333, 0.4841], ["Si", 0.5, 0.6667, 0.4841], ["Si", 0.5, 0.1667, 0.4841], ["Si", 0.6667, 0.5, 0.4841], ["Si", 0.8333, 0.8333, 0.4841], ["Si", 0.6667, 1.0, 0.4841], ["Si", 0.8333, 0.3333, 0.4841], ["Si", 0.0, 0.6667, 0.4841], ["Si", 0.0, 0.1667, 0.4841], ["C", 0.1667, 0.6667, 0.4704], ["C", 0.3333, 0.0, 0.4704], ["C", 0.1667, 0.1667, 0.4704], ["C", 0.3333, 0.5, 0.4704], ["C", 0.5, 0.8333, 0.4704], ["C", 0.5, 0.3333, 0.4704], ["C", 0.6667, 0.6667, 0.4704], ["C", 0.8333, 0.0, 0.4704], ["C", 0.6667, 0.1667, 0.4704], ["C", 0.8333, 0.5, 0.4704], ["C", 0.0, 0.8333, 0.4704], ["C", 0.0, 0.3333, 0.4704], ["Si", 0.1667, 0.6667, 0.4296], ["Si", 0.3333, 0.0, 0.4296], ["Si", 0.1667, 0.1667, 0.4296], ["Si", 0.3333, 0.5, 0.4296], ["Si", 0.5, 0.8333, 0.4296], ["Si", 0.5, 0.3333, 0.4296], ["Si", 0.6667, 0.6667, 0.4296], ["Si", 0.8333, 0.0, 0.4296], ["Si", 0.6667, 0.1667, 0.4296], ["Si", 0.8333, 0.5, 0.4296], ["Si", 0.0, 0.8333, 0.4296], ["Si", 0.0, 0.3333, 0.4296], ["C", 1.0, 0.5, 0.4161], ["C", 0.1667, 0.8333, 0.4161], ["C", 0.0, 0.0, 0.4161], ["C", 0.1667, 0.3333, 0.4161], ["C", 0.3333, 0.6667, 0.4161], ["C", 0.3333, 0.1667, 0.4161], ["C", 0.5, 0.5, 0.4161], ["C", 0.6667, 0.8333, 0.4161], ["C", 0.5, 1.0, 0.4161], ["C", 0.6667, 0.3333, 0.4161], ["C", 0.8333, 0.6667, 0.4161], ["C", 0.8333, 0.1667, 0.4161], ["Si", 1.0, 0.5, 0.3751], ["Si", 0.1667, 0.8333, 0.3751], ["Si", 0.0, 0.0, 0.3751], ["Si", 0.1667, 0.3333, 0.3751], ["Si", 0.3333, 0.6667, 0.3751], ["Si", 0.3333, 0.1667, 0.3751], ["Si", 0.5, 0.5, 0.3751], ["Si", 0.6667, 0.8333, 0.3751], ["Si", 0.5, 1.0, 0.3751], ["Si", 0.6667, 0.3333, 0.3751], ["Si", 0.8333, 0.6667, 0.3751], ["Si", 0.8333, 0.1667, 0.3751], ["C", 0.1667, 0.6667, 0.3614], ["C", 0.3333, 0.0, 0.3614], ["C", 0.1667, 0.1667, 0.3614], ["C", 0.3333, 0.5, 0.3614], ["C", 0.5, 0.8333, 0.3614], ["C", 0.5, 0.3333, 0.3614], ["C", 0.6667, 0.6667, 0.3614], ["C", 0.8333, 0.0, 0.3614], ["C", 0.6667, 0.1667, 0.3614], ["C", 0.8333, 0.5, 0.3614], ["C", 0.0, 0.8333, 0.3614], ["C", 0.0, 0.3333, 0.3614], ["H", 0.1667, 0.6667, 0.3383], ["H", 0.3333, 0.0, 0.3383], ["H", 0.1667, 0.1667, 0.3383], ["H", 0.3333, 0.5, 0.3383], ["H", 0.5, 0.8333, 0.3383], ["H", 0.5, 0.3333, 0.3383], ["H", 0.6667, 0.6667, 0.3383], ["H", 0.8333, 0.0, 0.3383], ["H", 0.6667, 0.1667, 0.3383], ["H", 0.8333, 0.5, 0.3383], ["H", 0.0, 0.8333, 0.3383], ["H", 0.0, 0.3333, 0.3383], ["Si", 0.9997, 0.4998, 0.0014], ["Si", 0.1647, 0.8315, 0.0028], ["Si", 0.9964, 0.994, 0.9997], ["Si", 0.1684, 0.3343, 0.0005], ["Si", 0.3295, 0.6671, 0.0013], ["Si", 0.3343, 0.1622, 0.9991], ["Si", 0.5025, 0.5001, 0.9986], ["Si", 0.6651, 0.8317, 0.9987], ["Si", 0.5033, 0.005, 0.0017], ["Si", 0.673, 0.3364, 0.9989], ["Si", 0.8332, 0.6641, 0.0008], ["Si", 0.8323, 0.1665, 0.0004], ["C", 0.1654, 0.6652, 0.0155], ["C", 0.3334, 0.9987, 0.0143], ["C", 0.1671, 0.1643, 0.0122], ["C", 0.3348, 0.5018, 0.0132], ["C", 0.4993, 0.8339, 0.0126], ["C", 0.5012, 0.3315, 0.012], ["C", 0.6669, 0.6669, 0.0134], ["C", 0.8317, 0.9985, 0.0133], ["C", 0.6689, 0.1692, 0.0142], ["C", 0.8347, 0.4998, 0.0143], ["C", 0.999, 0.8323, 0.0144], ["C", 0.0007, 0.3332, 0.0137], ["Si", 0.1662, 0.6659, 0.0555], ["Si", 0.3335, 0.0002, 0.0549], ["Si", 0.1668, 0.166, 0.0539], ["Si", 0.3337, 0.5004, 0.0543], ["Si", 0.5001, 0.8332, 0.0543], ["Si", 0.5004, 0.3329, 0.0536], ["Si", 0.6666, 0.6668, 0.0541], ["Si", 0.8328, 0.9993, 0.0542], ["Si", 0.6673, 0.1676, 0.0547], ["Si", 0.8332, 0.4997, 0.0547], ["Si", 0.9993, 0.8333, 0.0549], ["Si", 0.9999, 0.3333, 0.0545], ["C", 0.1667, 0.5, 0.068], ["C", 0.3333, 0.8333, 0.068], ["C", 0.1667, 1.0, 0.068], ["C", 0.3333, 0.3333, 0.068], ["C", 0.5, 0.6667, 0.068], ["C", 0.5, 0.1667, 0.068], ["C", 0.6667, 0.5, 0.068], ["C", 0.8333, 0.8333, 0.068], ["C", 0.6667, 1.0, 0.068], ["C", 0.8333, 0.3333, 0.068], ["C", 0.0, 0.6667, 0.068], ["C", 0.0, 0.1667, 0.068], ["Si", 0.1667, 0.5, 0.109], ["Si", 0.3333, 0.8333, 0.109], ["Si", 0.1667, 1.0, 0.109], ["Si", 0.3333, 0.3333, 0.109], ["Si", 0.5, 0.6667, 0.109], ["Si", 0.5, 0.1667, 0.109], ["Si", 0.6667, 0.5, 0.109], ["Si", 0.8333, 0.8333, 0.109], ["Si", 0.6667, 1.0, 0.109], ["Si", 0.8333, 0.3333, 0.109], ["Si", 0.0, 0.6667, 0.109], ["Si", 0.0, 0.1667, 0.109], ["C", 0.1667, 0.6667, 0.1226], ["C", 0.3333, 0.0, 0.1226], ["C", 0.1667, 0.1667, 0.1226], ["C", 0.3333, 0.5, 0.1226], ["C", 0.5, 0.8333, 0.1226], ["C", 0.5, 0.3333, 0.1226], ["C", 0.6667, 0.6667, 0.1226], ["C", 0.8333, 0.0, 0.1226], ["C", 0.6667, 0.1667, 0.1226], ["C", 0.8333, 0.5, 0.1226], ["C", 0.0, 0.8333, 0.1226], ["C", 0.0, 0.3333, 0.1226], ["Si", 0.1667, 0.6667, 0.1635], ["Si", 0.3333, 0.0, 0.1635], ["Si", 0.1667, 0.1667, 0.1635], ["Si", 0.3333, 0.5, 0.1635], ["Si", 0.5, 0.8333, 0.1635], ["Si", 0.5, 0.3333, 0.1635], ["Si", 0.6667, 0.6667, 0.1635], ["Si", 0.8333, 0.0, 0.1635], ["Si", 0.6667, 0.1667, 0.1635], ["Si", 0.8333, 0.5, 0.1635], ["Si", 0.0, 0.8333, 0.1635], ["Si", 0.0, 0.3333, 0.1635], ["C", 1.0, 0.5, 0.177], ["C", 0.1667, 0.8333, 0.177], ["C", 0.0, 0.0, 0.177], ["C", 0.1667, 0.3333, 0.177], ["C", 0.3333, 0.6667, 0.177], ["C", 0.3333, 0.1667, 0.177], ["C", 0.5, 0.5, 0.177], ["C", 0.6667, 0.8333, 0.177], ["C", 0.5, 1.0, 0.177], ["C", 0.6667, 0.3333, 0.177], ["C", 0.8333, 0.6667, 0.177], ["C", 0.8333, 0.1667, 0.177], ["Si", 1.0, 0.5, 0.2179], ["Si", 0.1667, 0.8333, 0.2179], ["Si", 0.0, 0.0, 0.2179], ["Si", 0.1667, 0.3333, 0.2179], ["Si", 0.3333, 0.6667, 0.2179], ["Si", 0.3333, 0.1667, 0.2179], ["Si", 0.5, 0.5, 0.2179], ["Si", 0.6667, 0.8333, 0.2179], ["Si", 0.5, 1.0, 0.2179], ["Si", 0.6667, 0.3333, 0.2179], ["Si", 0.8333, 0.6667, 0.2179], ["Si", 0.8333, 0.1667, 0.2179], ["C", 0.1667, 0.6667, 0.2316], ["C", 0.3333, 0.0, 0.2316], ["C", 0.1667, 0.1667, 0.2316], ["C", 0.3333, 0.5, 0.2316], ["C", 0.5, 0.8333, 0.2316], ["C", 0.5, 0.3333, 0.2316], ["C", 0.6667, 0.6667, 0.2316], ["C", 0.8333, 0.0, 0.2316], ["C", 0.6667, 0.1667, 0.2316], ["C", 0.8333, 0.5, 0.2316], ["C", 0.0, 0.8333, 0.2316], ["C", 0.0, 0.3333, 0.2316], ["H", 0.1667, 0.6667, 0.2547], ["H", 0.3333, 0.0, 0.2547], ["H", 0.1667, 0.1667, 0.2547], ["H", 0.3333, 0.5, 0.2547], ["H", 0.5, 0.8333, 0.2547], ["H", 0.5, 0.3333, 0.2547], ["H", 0.6667, 0.6667, 0.2547], ["H", 0.8333, 0.0, 0.2547], ["H", 0.6667, 0.1667, 0.2547], ["H", 0.8333, 0.5, 0.2547], ["H", 0.0, 0.8333, 0.2547], ["H", 0.0, 0.3333, 0.2547], ["O", 0.3541, 0.9232, 0.9265], ["Zn", 0.0029, 0.5979, 0.8214], ["Zn", 0.6698, 0.0812, 0.6553], ["Zn", 0.2081, 0.9562, 0.7095], ["Si", 0.7943, 0.0144, 0.8957], ["O", 0.5036, 0.0911, 0.7477], ["O", 0.2374, 0.3824, 0.7947], ["O", 0.0218, 0.3473, 0.8741], ["O", 0.624, 0.7245, 0.7192], ["O", 0.9985, 0.4804, 0.6278], ["O", 0.4874, 0.8262, 0.836], ["O", 0.7173, 0.0382, 0.8113], ["O", 0.9456, 0.8832, 0.764], ["Si", 0.4053, 0.4265, 0.7895], ["Si", 0.5443, 0.9506, 0.8111], ["O", 0.7431, 0.3222, 0.7921], ["Si", 0.9882, 0.022, 0.7449], ["O", 0.1353, 0.6822, 0.9183], ["Zn", 0.2596, 0.9327, 0.8096], ["Zn", 0.5469, 0.2221, 0.7841], ["O", 0.2967, 0.5826, 0.861], ["Zn", 0.0051, 0.1627, 0.9515], ["O", 0.3096, 0.5038, 0.6751], ["O", 0.3022, 0.6668, 0.9644], ["O", 0.14, 0.0719, 0.7265], ["O", 0.504, 0.3377, 0.7159], ["O", 0.8245, 0.659, 0.9093], ["Si", 0.424, 0.0766, 0.9439], ["O", 0.013, 0.399, 0.7784], ["O", 0.2328, 0.7349, 0.679], ["Si", 0.0656, 0.2888, 0.7884], ["Si", 0.0865, 0.257, 0.8888], ["Si", 0.4056, 0.9222, 0.756], ["O", 0.8365, 0.6596, 0.9659], ["O", 0.6867, 0.8323, 0.6277], ["Zn", 0.4308, 0.8638, 0.6909], ["O", 0.5011, 0.0009, 0.6296], ["O", 0.4737, 0.0522, 0.8129], ["O", 0.4043, 0.2818, 0.7779], ["Si", 0.3214, 0.7339, 0.8475], ["Zn", 0.5607, 0.1997, 0.7092], ["O", 0.984, 0.982, 0.9641], ["Si", 0.8287, 0.832, 0.6415], ["O", 0.1606, 0.8124, 0.9675], ["O", 0.6991, 0.3449, 0.9639], ["O", 0.4496, 0.4631, 0.877], ["Si", 0.1142, 0.9938, 0.8656], ["Zn", 0.1317, 0.664, 0.6439], ["Si", 0.7326, 0.8702, 0.7011], ["O", 0.8066, 0.3621, 0.9034], ["O", 0.8373, 0.164, 0.6285], ["O", 0.2795, 0.3953, 0.7267], ["O", 0.5148, 0.0286, 0.9661], ["Zn", 0.7267, 0.2099, 0.9363], ["O", 0.5259, 0.194, 0.9207], ["O", 0.1454, 0.5383, 0.7179], ["O", 0.1767, 0.8443, 0.6277], ["Zn", 0.3218, 0.2442, 0.737], ["Zn", 0.3405, 0.4904, 0.9455], ["O", 0.2122, 0.7241, 0.8227], ["O", 0.4937, 0.8703, 0.7795], ["Si", 0.8112, 0.7439, 0.882], ["O", 0.1694, 0.337, 0.965], ["O", 0.1994, 0.0117, 0.8373], ["O", 0.2252, 0.388, 0.9059], ["O", 0.9497, 0.5445, 0.8593], ["Zn", 0.7952, 0.5079, 0.9362], ["O", 0.0783, 0.7583, 0.7203], ["Si", 0.5614, 0.4899, 0.8504], ["Zn", 0.4957, 0.7225, 0.7518], ["Zn", 0.7936, 0.4237, 0.6588], ["Si", 0.3561, 0.5329, 0.888], ["O", 0.8322, 0.6889, 0.6287], ["O", 0.7829, 0.2536, 0.8502], ["O", 0.6656, 0.3443, 0.6289], ["O", 0.9535, 0.1409, 0.9107], ["O", 0.1855, 0.3572, 0.6275], ["O", 0.3956, 0.8099, 0.7313], ["Zn", 0.8877, 0.3244, 0.7086], ["Zn", 0.8177, 0.802, 0.944], ["O", 0.9873, 0.2197, 0.8196], ["Zn", 0.3411, 0.0243, 0.6484], ["O", 0.0415, 0.3056, 0.6888], ["O", 0.6348, 0.9289, 0.6849], ["O", 0.4909, 0.5559, 0.7661], ["O", 0.8375, 0.1715, 0.9651], ["Si", 0.3314, 0.5031, 0.6411], ["O", 0.9725, 0.9746, 0.6284], ["O", 0.3121, 0.8254, 0.8745], ["O", 0.8561, 0.9933, 0.7219], ["O", 0.1673, 0.945, 0.8953], ["O", 0.6596, 0.8289, 0.9631], ["O", 0.3236, 0.6426, 0.6274], ["O", 0.3847, 0.0272, 0.6889], ["O", 0.8399, 0.4103, 0.7378], ["Si", 0.0974, 0.6427, 0.7013], ["O", 0.6676, 0.0224, 0.9126], ["O", 0.0169, 0.5226, 0.9651], ["O", 0.3237, 0.1665, 0.6285], ["O", 0.4257, 0.648, 0.9141], ["O", 0.6942, 0.6526, 0.8576], ["O", 0.9486, 0.8615, 0.864], ["O", 0.7694, 0.8532, 0.9023], ["Si", 0.8915, 0.3872, 0.8719], ["O", 0.958, 0.546, 0.681], ["Zn", 0.0011, 0.3077, 0.6487], ["Si", 0.2321, 0.8406, 0.9019], ["Si", 0.8307, 0.1465, 0.8346], ["Zn", 0.5341, 0.8378, 0.9328], ["O", 0.9416, 0.5938, 0.7834], ["Si", 0.1967, 0.431, 0.7031], ["Zn", 0.0294, 0.7666, 0.7606], ["O", 0.8217, 0.0433, 0.862], ["O", 0.602, 0.3658, 0.8523], ["O", 0.3354, 0.1336, 0.9634], ["O", 0.2504, 0.8895, 0.769], ["O", 0.4742, 0.5063, 0.6283], ["O", 0.5004, 0.5013, 0.9639], ["Si", 0.8751, 0.4241, 0.7717], ["Si", 0.1543, 0.6716, 0.9528], ["O", 0.4913, 0.4895, 0.8198], ["Zn", 0.5876, 0.2725, 0.8851], ["Zn", 0.5451, 0.5203, 0.7251], ["O", 0.8186, 0.8312, 0.676], ["O", 0.1314, 0.1533, 0.8727], ["O", 0.0216, 0.164, 0.7643], ["O", 0.7208, 0.2395, 0.6828]]}, "definitions": "The barrier for holes is the channel's valence edge less the insulator's, and that for electrons is the insulator's conduction edge less the channel's. By our own rule, the glass's valence edge passes over one filled level for every 20 anions, which in oxides usually puts it 0.2 to 0.7 eV under the highest, and with nitrogen can put it further. Its conduction edge passes over up to as many empty levels that are spread over fewer than ten atoms.", "run_times": ["r²SCAN and HSE06 on the channel's crystal (8 atoms): 8 s on 16 vCPUs (Intel Xeon).", "melt, quench and vibrations of the glass with PET-MAD, 6 runs (125 atoms): 3,108 to 3,259 s each on 4 vCPUs (AMD EPYC).", "r²SCAN relaxation of the glass in the DFT code, 6 runs (125 atoms): 172 to 608 s each on 16 vCPUs (AMD EPYC, Intel Xeon).", "levels of the glass in the DFT code, once with HSE06 and twice with dielectric-dependent PBE0, 6 runs (125 atoms): 510 to 662 s each on 16 vCPUs (AMD EPYC, Intel Xeon).", "melt and quench of the insulator on the channel with PET-MAD, 10 runs (295 atoms): 763 to 2,133 s each on 16 vCPUs (AMD EPYC, Intel Xeon).", "r²SCAN relaxation of the stack in the DFT code, 10 runs (391 atoms): 216 to 434 s each on 16 vCPUs (Intel Xeon)."]}